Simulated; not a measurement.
{"formula": "ScCrCo2Sb2", "space_group": "Pmn2_1", "property": "magnetic ground state among collinear orders", "method": {"name": "r²SCAN", "program": "dft", "known_error": "On metals of V to Ni other than oxides and halides in our tests, it told rightly whether a magnet has a net moment or is an antiferromagnet in 82 of 96, made strong magnets' net moments 14% too large on average, and gave moments to 13 of 22 that have no magnetic order. Its competing phases and elements may have used any of our builds. Put on one zero, their energies agreed within 0.13 meV per atom in nine of ten, but about one magnetic run in fifty ended in another state."}, "notes": ["The moments are spins alone, and a site's is that within a sphere whose radius is about 0.4 of its atom's shortest bond.", "A label such as Co1 counts that element's sites, in the structure's order.", "The values with spin–orbit coupling rest on a further run, with no atom moved and the spins started along c. All the others leave it out.", "The polarisation is averaged over about 0.1 eV.", "Moments that are too large can reverse the polarisation's sign, as they do in iron.", "r²SCAN puts the magnetic metals Cr, Fe and Co too low in energy beside many of their compounds, so one that has been made can seem unstable, most of all where that element is among its competing phases.", "In our tests r²SCAN made most magnetic metals' net moments too large, a few by over half. A weak moment can be several times too large, and even a large one may not be real."], "caution": "Some of these results are doubtful; see the notes after them.", "values": {"magnetic_order": "ferrimagnetic", "kind_of_order_is_decided_in_this_method": true, "net_moment_μB_per_formula_unit": 1.37, "magnetisation_T": 0.15, "site_moments_μB": {"Sc": 0.07, "Cr": 2.93, "Co1": -1.06, "Co2": -0.87, "Sb1": -0.04, "Sb2": -0.04}, "spin_polarisation_at_fermi_level_percent": 58, "with_spin_orbit": {"sizes_of_spin_moments_μB": {"Cr": 2.9, "Co": {"from": 0.89, "to": 1.08}}, "net_spin_moment_μB_per_formula_unit": 1.26}, "without_it_on_the_same_k_points": {"sizes_of_spin_moments_μB": {"Cr": 2.9, "Co": {"from": 0.89, "to": 1.08}}, "net_spin_moment_μB_per_formula_unit": 1.25}, "list_of_orders": [{"order": "the ground state's order (spins opposed in all of the Co1–Cr pairs at 2.50 Å, all at 2.61 Å, all at 4.93 Å and all at 6.58 Å)", "energy_meV_per_magnetic_atom": 0}, {"order": "spins opposed in all of the Co1–Cr pairs at 2.50 Å, all at 2.61 Å, all at 4.93 Å and none at 6.58 Å", "energy_meV_per_magnetic_atom": 5.3}, {"order": "spins opposed in none of the Co1–Cr pairs at 2.50 Å, all at 2.61 Å, 2/5 at 4.93 Å and none at 6.58 Å (0.3 μB on Co)", "energy_meV_per_magnetic_atom": 14.8}, {"order": "spins opposed in none of the Co1–Cr pairs at 2.50 Å, all at 2.61 Å, 2/5 at 4.93 Å and all at 6.58 Å (0.4 μB on Co)", "energy_meV_per_magnetic_atom": 21}]}, "structure": {"cell": {"a": 4.24, "b": 8.435, "c": 5.965}, "sites": [["Sc", "2a", 0, 0.1244, 0], ["Cr", "2a", 0, 0.6238, 0.0202], ["Co", "2a", 0, 0.3841, 0.2655], ["Co", "2a", 0, 0.8587, 0.2395], ["Sb", "2a", 0, 0.1265, 0.4955], ["Sb", "2a", 0, 0.6224, 0.5194]], "relaxed_in": "r²SCAN", "starting_structure": "a calculated one from the Open Quantum Materials Database"}, "ground_state": {"method": "r²SCAN", "program": "dft", "energy_above_hull_meV_per_atom": 90}, "notes_on_the_results": {"notes": ["By their coarse meshes of k-points, the list's energies can be several meV off.", "Spins are opposed in all of the Co2–Cr pairs at 2.37 Å and in all of the Co1–Cr pairs at 2.50 Å.", "This is the lowest state found from 44 collinear starts. The list's distances and energies, per Cr or Co atom, are from rougher runs with fewer k-points, on the structure relaxed from parallel spins. Some spins of a parallel start turned over by themselves, so there is no relaxed parallel state to compare with. The list leaves out further states, from +26 up."]}}